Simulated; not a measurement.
{"defect": "a dangling bond on Si, backed by two Si and one O", "passivant": "H", "place": "0.4 Å into the Si from interface 1, the upper (001) face of Si under SiO₂", "stack": "HfO₂/nitrided SiO₂ on Si(001)", "series": ["one dangling bond's passivants (at H101, a dangling bond on Si, backed by two Si and one O) in a stack of HfO₂/nitrided SiO₂ on Si(001), by the passivant", "H on the dangling bonds in a stack of HfO₂/nitrided SiO₂ on Si(001)"], "model": "The clean cell has 291 atoms and is 10.9 × 10.9 Å in the plane. It repeats 16 Å of Si, 6 Å of amorphous SiO₂, 11 Å of amorphous HfO₂ and 6 Å of amorphous SiO₂, with no vacuum. The cell is a periodic stack of 16 Å of Si(001), at its own r²SCAN lattice in the plane, and 11 Å of amorphous HfO₂, of about 9.5 g/cm³, with 6 Å of amorphous SiO₂ between them on each side. Each SiO₂ layer was melted with four N atoms (3.4×10¹⁴ cm⁻²) among its 14 Si, and all ended within about 2 Å of the HfO₂, bonded to both Si and Hf. The band edges are taken as the pure oxides'. The channel's two faces have 24 Si–O and 4 Si–H bonds, and 2 Si–Si between their own atoms. The film has just enough oxygen to close every shell. The learned potentials NEP89 and PET-MAD melted the film and cooled it over about 160 ps, with restraints that kept the faces' chosen bonds, the layers and a small dipole, and kept it from crystallising. It was chosen from several such quenches for a clean gap and a weak field in the channel, in r²SCAN. r²SCAN made and undid 72 defects in it, to let it settle, and relaxed its atoms and its period. A real interface has many local structures, and this is only one model.", "method": "Plane-wave PAW DFT in our DFT code, with waves that fade out about a cutoff of 510 eV and end at 561, the one k-point (¼, ¼, ¼) and 0.01 eV of Gaussian smearing. The meta-GGA r²SCAN and the screened hybrid HSE06 each relaxed all the atoms, at a fixed lattice. The learned potential PET-MAD, which knows no charge, relaxed 10 starts of the bare defect and 12 with the passivant, and proposed their forms. Rough neutral single points, and then the relaxed states' orbitals, suggested which charges could be stable with the Fermi level between about -1.6 and 2.7 eV on HSE06's scale below. No charge past ±4 was tried, nor past ±2 in a cell that differs from the clean one only by an O atom or an added H. r²SCAN relaxed the likeliest forms, and any that were built by rule, with the charge +1, 0 or −1 when bare and 0 with the passivant. In each charge that the passivated one held, it also relaxed any new form among the lowest two that another learned potential found from those forms and 32 or more distortions. HSE06 relaxed the lowest of them, and further starts. Each charge's lowest state was then solved again with a free spin and a search for lower electronic states. A charge counts only if it stays at the defect, and its periodic images are removed by this study's own solution of Komsa and Pasquarello's model for layered dielectrics. The single points are only of the charges that HSE06 holds. So small a cell can't show a shallow level. A layer's band edges are calculated apart, in the same functional on a k-mesh, and lined up by the potential at its inner atoms. They are the bulk material's, and lack a thin layer's confinement, though a monolayer's are those of the lone sheet. A crystal's have r²SCAN's shift from spin–orbit coupling, which nothing else has, and a glass's lie in the tails of its bands. No energy has vibrations or temperature.", "known_errors": "Against 10 measured activation energies of H₂'s reaction with dangling bonds and of the H's loss, with zero-point terms, HSE06 was 0.35 eV off on average (16% of their size). That missed our marks, but beat predicting no change between like cases. The others' mean misses were: HISS 0.36 eV (17%), r²SCAN 0.39 eV (18%). At the Si and Ge of a channel, its barriers counted from H₂ in the gas were on average 0.33 eV too low (21%), and its energies to free an H atom 0.48 eV too high (18%). Some of the measured barriers count from H₂ dissolved in the oxide, which could move that first error by 0.1 eV (6%) either way. Those are all in Si, SiGe, SiC or SiO₂, and no other material's, passivant's or step's energy was checked. r²SCAN's anharmonic X–H stretches were on average 2.6% from 12 measured ones, some of them on free surfaces. That failed our check, as it did no better between like cases than predicting no change. Against 10 measured levels of dangling bonds at Si and SiC under SiO₂, HSE06 was 0.58 eV off on average (28% of the gap). That failed our check, as it did no better between like cases than predicting no change. On Si its +1/0 levels were on average 0.31 eV too low (28%), and its 0/−1 levels 0.13 eV too high (12%). On SiC those of a C adatom over a second-layer C, which may not be the measured centre, were 2.01 eV too high (62%). Against 46 measured levels of main-group defects in bulk crystals, placed in the middle of such stacks' channels, HSE06 gave a value for 43, and was 0.13 eV off on average (7% of the gap). That missed our marks, but beat predicting no change between like cases. Against 24 measured levels of transition metals placed likewise, HSE06 was 0.18 eV off on average (13% of the gap). That passed our check. Against 9 measured levels in insulators, which are less surely assigned, HSE06 gave a value for 7, and was 0.54 eV off on average (8% of the insulator's calculated gap), mostly too low. That missed our marks, but beat predicting no change between like cases. Against 36 measured valence offsets at insulators, HSE06 was 0.73 eV off on average (36% of their size), mostly too low. That missed our marks, but beat predicting no change between like cases. HSE06's isotropic hyperfine couplings were a median of 22% from 9 measured ones. That missed our marks, but beat predicting no change between like cases. A 4×4 k-mesh moved r²SCAN's formation energies of seven defects by up to 0.03 eV (about 1%) in a stack on Si that is 12 Å wide, and a Si vacancy's by 0.18 eV (about 5%) in one of 11 Å. The search for forms had one round unless the method says two, and it can miss a lower one, above all in a glass. After one round, a harder search put some charge over 0.1 eV lower in r²SCAN in 18 of 70 random defects, by 0.55 eV on average (19% of those formation energies) and up to 1.3. After two, a third round did so in 8 of 50 others, by 0.47 eV on average (23% of those formation energies) and up to 1.0. A state with fewer than two unpaired electrons had our DFT code's light search for lower electronic states, and its standard one lowered none of 180 such states. In 139 defects, VASP's r²SCAN levels on the same structures differed by 0.02 eV on average (0.8% of the first layer's HSE06 gap). In 73 cases drawn at random, a wider search from another seed found a passivated form over 0.1 eV lower in r²SCAN for 21, by up to 3.44 eV (74% of its binding energy). In 69 cases, VASP's r²SCAN binding energy on the same structures differed by 0.03 eV on average (0.5%).", "notes": ["The passivated site is the clean stack's own, which was built round this H.", "In each charge the search preferred forms in which the passivant stays as a cap on that atom. One with other bonds can be lower.", "The lone interstitial: In HSE06's charge +1 it brings the new bonds Si52–H292 and Si63–H292. In HSE06's charge −1 it brings the new bond Si39–H292.", "With the passivant: No other charge was run, as no form had an orbital at the defect that could take one in that range. This cell can't show a shallow level.", "With the passivant: The defect may have further levels in its own layer's wider gap, since a charge whose orbital lies in the bands of Si can't be kept on it here."], "conventions": "Edges, levels and orbitals count from each functional's own valence edge of Si, where that layer comes nearest to the bare defect, though a lone interstitial inside that layer counts from the edge at its own place. A built-in field makes that edge vary with depth, which moves any energy that changes the charge. A binding energy is what it takes to remove the passivant, and a reaction energy is negative where passivation gives energy off. An energy at an edge or at mid-gap has the Fermi level there in Si, and each defect in its lowest held charge. Atoms keep their numbers in the clean stack, added ones follow those, and z runs across the layers. Each near atom is at its periodic image nearest the defect, so a bond may cross the cell's edge. An IAO charge is an atom's charge in our DFT code's intrinsic atomic orbitals.", "band_edges_eV": {"HSE06": {"Si": {"valence": 0.0, "conduction": 1.13}, "amorphous SiO₂": {"valence": -3.77, "conduction": 3.71}, "amorphous HfO₂": {"valence": -3.07, "conduction": 2.49}}, "HISS": {"Si": {"valence": 0.0, "conduction": 1.41}, "amorphous SiO₂": {"valence": -4.27, "conduction": 4.27}, "amorphous HfO₂": {"valence": -3.49, "conduction": 2.86}}, "TASK": {"Si": {"valence": 0.0, "conduction": 1.0}, "amorphous SiO₂": {"valence": -3.54, "conduction": 4.96}, "amorphous HfO₂": {"valence": -2.82, "conduction": 2.5}}, "r²SCAN": {"Si": {"valence": 0.0, "conduction": 0.76}, "amorphous SiO₂": {"valence": -3.18, "conduction": 3.18}, "amorphous HfO₂": {"valence": -2.54, "conduction": 1.9}}, "G₀W₀ from HSE06, in the bulk crystal, on HSE06's scale, with no like correction to the defect's levels": {"known_error": "G₀W₀'s edges aren't shown to be better than the hybrids'. It has no vertex terms or vibrations, its gap of Si is 1.41 eV, or 26% over the 1.12 measured at room temperature, and a start from r²SCAN made seven crystals' gaps 6 to 15% narrower.", "Si": {"valence": -0.55, "conduction": 0.86}}}, "binding_energy_eV": {"against a free H atom": {"with both in charge 0": {"HSE06": 3.63, "HISS": 3.7, "r²SCAN": 3.65}, "at the valence edge": {"HSE06": 3.34, "HISS": 3.3, "r²SCAN": 3.64}, "at mid-gap": {"HSE06": 3.63, "HISS": 3.7, "r²SCAN": 3.65}, "at the conduction edge": {"HSE06": 3.61, "HISS": 3.7, "r²SCAN": 3.65}}, "against interstitial H, as found at one place 6.5 Å into the Si": {"at the valence edge, where HSE06 gives that the charge +1": {"HSE06": 1.9, "r²SCAN": 2.31}, "at mid-gap, where HSE06 gives that the charge +1": {"HSE06": 2.76, "r²SCAN": 2.7}, "at the conduction edge, where HSE06 gives that the charge −1": {"HSE06": 2.57, "r²SCAN": 2.65}}}, "reaction_energy_at_mid-gap_eV": {"exchanging atoms with H₂ molecules": {"HSE06": -1.36, "HISS": -1.44, "r²SCAN": -1.31}}, "effect on the gap of Si": {"bare, it has a deep level in the gap; with the passivant, it is neutral across the gap": ["HSE06", "HISS", "r²SCAN"]}, "lowest_held_charges_as_the_Fermi_level_rises_through_that_gap": {"bare": {"HSE06": ["+1", "0", "−1"], "HISS": ["+1", "0"], "TASK": ["0", "−1"], "r²SCAN": ["+1", "0"]}, "passivated": {"HSE06": ["0"], "HISS": ["0"], "r²SCAN": ["0"]}}, "charge_transition_levels_eV": {"bare": {"+1/0": {"HSE06": 0.29, "HISS": 0.41, "TASK": -0.11, "r²SCAN": 0.01}, "0/−1": {"HSE06": 1.11, "HISS": 1.48, "TASK": 0.94, "r²SCAN": 0.85}}, "passivated": "No deep level was found."}, "agreement_of_the_functionals": {"spread_of_the_binding_energy_at_mid-gap": "0.07 eV, or 2% of HSE06's binding energy", "all_give_the_reaction_with_the_elements_one_sign": true, "all_give_one_effect_on_the_gap": true}, "bare_at_mid-gap_in_HSE06": [{"charge": "0", "net_spin_moment_mu_B": 1, "atoms": [{"atom": "Si90", "bonds_angstrom": {"O97": 1.66, "Si81": 2.35, "Si82": 2.356}, "bond_angles_degrees": [106.8, 109.5, 111.9], "iao_charge": 0.55, "iao_charge_in_the_clean_stack": 0.7}], "largest_move_of_a_host_atom_angstrom": {"within 5 Å": 0.02, "beyond": 0.02}, "hirshfeld_spins": {"Si90": 0.58}, "hyperfine_couplings_MHz": [{"atom": "Si90", "isotope": "Si-29", "isotropic": -513.4, "principal_values": [-642.0, -451.0, -447.1]}, {"atom": "O97", "isotope": "O-17", "isotropic": -40.0, "principal_values": [-54.7, -33.0, -32.2]}, {"atom": "Si82", "isotope": "Si-29", "isotropic": -40.3, "principal_values": [-52.4, -35.3, -33.3]}, {"atom": "Si81", "isotope": "Si-29", "isotropic": -34.4, "principal_values": [-48.7, -28.1, -26.3]}], "localised_orbitals": [{"eV": -0.14, "spin": "up", "filling": 1.0, "share_on_the_near_atoms": 0.56, "largest_shares": {"Si90": 0.25, "Si81": 0.06, "Si82": 0.05}}], "included_correction_for_periodic_images_eV": 0.0}], "passivated_in_HSE06": [{"charge": "0", "net_spin_moment_mu_B": 0, "atoms": [{"atom": "Si90", "bonds_angstrom": {"H101": 1.479, "O97": 1.657, "Si81": 2.352, "Si82": 2.357}, "bond_angles_degrees": [106.1, 107.4, 109.3, 109.9, 111.8, 112.3], "iao_charge": 0.7, "iao_charge_in_the_clean_stack": 0.7}, {"atom": "H101", "bonds_angstrom": {"Si90": 1.479}, "iao_charge": -0.1, "iao_charge_in_the_clean_stack": -0.1}], "distances_across_the_defect_angstrom": {"Si90–H101": 1.48}, "largest_move_of_a_host_atom_angstrom": {"within 5 Å": 0.0, "beyond": 0.0}, "included_correction_for_periodic_images_eV": 0.0, "near_atoms_angstrom": {"Si90": [-0.35, -0.25, -0.61], "H101": [0.35, 0.25, 0.61], "O97": [-1.48, -1.35, -0.12], "Si82": [1.22, -1.2, -2.09], "Si81": [-1.4, 1.49, -1.8], "O209": [-1.35, 1.09, 2.88], "O132": [1.45, 0.86, 2.97], "Si89": [-2.55, -2.45, -0.69], "O195": [-0.48, 3.2, 1.93], "O104": [3.2, -2.06, 0.23], "Si93": [2.43, -2.8, -0.96], "Si212": [0.04, 1.15, 3.75], "Si91": [-3.05, 2.51, -0.41], "Si267": [-1.89, 2.61, 2.5], "Si76": [0.07, 2.87, -3.08], "Si73": [-2.73, 0.16, -3.3], "O139": [3.3, -1.07, 2.56], "Si74": [-0.05, -2.58, -3.48], "Si138": [2.87, 0.21, 3.42]}}], "hydrogen's_vibrations_in_r²SCAN": {"charge": "0", "stretches_with_only_that_bond's_atoms_moving_per_cm": [{"bond": "Si90–H101", "length_angstrom": 1.48, "with_H": {"harmonic": 2232, "anharmonic_fundamental": 2169}, "with_D": {"harmonic": 1606, "anharmonic_fundamental": 1573}}], "harmonic_modes_of_its_H_with_all_other_atoms_held_per_cm": [634, 757, 2196], "their_zero_point_energy_eV": {"H": 0.222, "D": 0.157}}, "run_times": ["r²SCAN relaxation in our DFT code, 40 runs (290 to 292 atoms): 184 to 1,496 s each on 16 vCPUs (AMD EPYC, AMD EPYC 9755, AMD EPYC 9R45, Intel Xeon, Intel Xeon 6975P-C).", "search of the defect's forms with the learned potential PET-MAD, 4 runs (290 to 292 atoms): 290 to 530 s each on 16 vCPUs (AMD EPYC).", "r²SCAN single point with a search for lower states in our DFT code, 8 runs (290 to 292 atoms): 420 to 1,162 s each on 32 vCPUs (AMD EPYC, AMD EPYC 9755, Intel Xeon).", "r²SCAN rough single points on the proposed forms in our DFT code, 6 runs (290 to 292 atoms): 115 to 689 s each on 16 vCPUs (AMD EPYC, Intel Xeon).", "HSE06 relaxation in our DFT code, 6 runs (291 to 292 atoms): 523 to 2,504 s each on 32 vCPUs (AMD EPYC, AMD EPYC 9755, Intel Xeon).", "HSE06 single point with a search for lower states in our DFT code, 4 runs (290 to 291 atoms): 71 to 77 s each on one H200.", "HSE06 relaxation in our DFT code, 3 runs (290 atoms): 28 to 49 s each on one H200.", "HISS single point with a search for lower states in our DFT code, 4 runs (290 to 291 atoms): 91 to 138 s each on one H200.", "TASK single point with a search for lower states in our DFT code, 4 runs (290 to 291 atoms): 298 to 1,289 s each on 32 vCPUs (AMD EPYC, Intel Xeon).", "relaxations with a learned potential, and not DFT, 7 runs (291 to 292 atoms): 5 to 10 s each on one shared H100.", "HSE06 single point with a search for lower states in our DFT code (291 atoms): 3,317 s on 60 vCPUs (AMD EPYC).", "HISS single point with a search for lower states in our DFT code (291 atoms): 2,729 s on 60 vCPUs (Intel Xeon).", "r²SCAN displacements of hydrogen in our DFT code (291 atoms): 1,455 s on 16 vCPUs (Intel Xeon).", "HSE06 single point with a search for lower states in our DFT code, 3 runs (292 atoms): 72 to 91 s each on one H100."]}